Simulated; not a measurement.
{"formula": "YNi3Cu2", "space_group": "P6/mmm", "property": "electric field gradients and quadrupole couplings", "method": {"name": "r²SCAN", "program": "our DFT code", "known_error": "In our tests on 74 crystals, 83 quadrupole couplings of various elements lay typically 10% from the measured ones, and within 25% four times in five, though small ones can be far off."}, "notes": ["The gradients are for atoms at rest. Vzz is the tensor's principal value of largest size. A coupling is the size of eQVzz/h, for the isotope's tabulated quadrupole moment Q (Stone, IAEA, INDC(NDS)-0833, 2021).", "The gradient at Ni is less sure than the known error says. In our repeats of gradients over 0.3 × 10²¹ V/m² that passed our other checks, our DFT code's and VASP's sizes differed by over a quarter at 17 of 48 sites of Ni and 12 of 44 of Ir, against 4% of all others."], "caution": "Some of these results are doubtful; see the notes after them.", "structure": {"cell": {"a": 4.91, "c": 3.92}, "sites": [["Y", "1a", 0, 0, 0], ["Ni", "3g", 0.5, 0, 0.5], ["Cu", "2c", "1/3", "2/3", 0]], "relaxed_in": "r²SCAN", "starting_structure": "a calculated one from the Alexandria database"}, "values": {"sites": {"Y": {"Vzz_1e21_V_per_m2": 5.12, "asymmetry": 0.0}, "Ni": {"Vzz_1e21_V_per_m2": 3.48, "asymmetry": 0.68, "isotope": "61Ni", "quadrupole_coupling_size_MHz": 13.6, "highest_NQR_line_MHz": 7.32}, "Cu": {"Vzz_1e21_V_per_m2": -5.31, "asymmetry": 0.0, "Vzz_axis": "along c", "isotope": "63Cu", "quadrupole_coupling_size_MHz": 28.2, "highest_NQR_line_MHz": 14.1}}}, "ground_state": {"method": "r²SCAN", "program": "our DFT code", "energy_above_hull_meV_per_atom": 6, "magnetic_order": "none"}, "notes_on_the_results": {"notes": ["By Löwdin's projections, Cu's d orbitals hold 9.71 electrons, and dxy + dx²−y² − (dxz + dyz)/2 − dz² is +0.03, with z along the axis of Vzz. These counts move charge from anions to cations, so they compare only between sites with like neighbours, and to about 0.03 electron. A positive imbalance makes Vzz more positive, but uneven p orbitals, which aren't counted, often outweigh it.", "At Y and Ni, a coarser mesh of k-points may change the gradient by up to a quarter, or by 0.04 × 10²¹ V/m² where it is small."]}, "run_times": {"this_property": ["Our DFT code, r²SCAN single point with electric field gradients, 2 runs (6 atoms): 30 s (2,704 k-points) and 55 s (6,069 k-points) on 4 vCPUs (AMD EPYC).", "Our DFT code, r²SCAN single point (6 atoms, 1,300 k-points): 15 s on 4 vCPUs (AMD EPYC).", "Together these used 6.7 vCPU-minutes."]}}